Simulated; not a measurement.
{"formula": "AgZnPS4", "space_group": "I-4", "property": "electric field gradients and quadrupole couplings", "method": {"name": "r²SCAN", "program": "dft", "known_error": "In our tests on 74 crystals, 83 quadrupole couplings of various elements lay typically 10% from the measured ones, and within 25% four times in five, though small ones can be far off."}, "notes": ["The gradients are for atoms at rest. Vzz is the tensor's principal value of largest size. A coupling is the size of eQVzz/h, for the isotope's tabulated quadrupole moment Q (Stone, IAEA, INDC(NDS)-0833, 2021).", "The remaining notes are on the crystal's structure and ground state.", "r²SCAN puts Cu's and Ag's filled d levels too high, so such a compound's gap is typically 0.6 to 1.1 eV too narrow, and can close."], "values": {"sites": {"Ag": {"Vzz_1e21_V_per_m2": 2.82, "asymmetry": 0.0}, "Zn": {"Vzz_1e21_V_per_m2": 0.175, "asymmetry": 0.0, "Vzz_axis": "along c", "isotope": "67Zn", "quadrupole_coupling_size_MHz": 0.516, "highest_NQR_line_MHz": 0.155}, "P": {"Vzz_1e21_V_per_m2": 0.15, "asymmetry": 0.0}, "S": {"Vzz_1e21_V_per_m2": 17.9, "asymmetry": 0.41, "isotope": "33S", "quadrupole_coupling_size_MHz": 30.0, "highest_NQR_line_MHz": 15.4}}}, "structure": {"cell": {"a": 5.797, "c": 9.269}, "sites": [["Ag", "2a", 0, 0, 0], ["Zn", "2b", 0, 0, 0.5], ["P", "2c", 0, 0.5, 0.25], ["S", "8g", 0.2026, 0.2693, 0.3611]], "relaxed_in": "r²SCAN", "starting_structure": "a calculated one from the Open Quantum Materials Database"}, "ground_state": {"method": "r²SCAN", "program": "dft", "energy_above_hull_meV_per_atom": 0, "magnetic_order": "none"}, "run_times": {"this_property": ["r²SCAN single point with electric field gradients (7 atoms, 245 k-points): 11 s on 4 vCPUs (AMD EPYC)."]}}